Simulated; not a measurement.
{"formula": "Ca2TaWO6", "space_group": "R3", "property": "Bader charges", "method": {"name": "r²SCAN+U (U = 3 eV on W), with Bader's analysis of the density", "program": "our DFT code", "known_error": "In our tests on over 100 crystals, our DFT code's and VASP's mean charges of an element differed by 0.01 e in the median, and by about 0.3 e at most, in perchlorates, where our DFT code's match a calculation with all the electrons."}, "notes": ["A Bader charge is not an oxidation state: in a salt it's usually smaller, and in an alloy it also counts how the atoms share the space.", "Our own script averages the atoms' charges, and gives any maximum of the density on a bond between two like atoms of a non-metal or metalloid to those atoms.", "The values leave out spin–orbit coupling.", "The remaining notes are on the crystal's structure and ground state.", "The gap in r²SCAN+U may be too narrow, but a U on Mo or W can also open a gap in a crystal that is really a metal.", "The magnetic orders were compared without spin–orbit coupling, which is strong on W, and can change which is lowest.", "r²SCAN+U can choose the wrong magnetic order, or give one to a crystal that really has none."], "caution": "The crystal's structure or ground state is in some doubt; see the notes after the results.", "values": {"mean_charges_e": {"Ca": 1.61, "Ta": 2.97, "W": 2.07, "O": -1.38}, "mean_basin_volumes_Å3": {"Ca": 11.9, "Ta": 8.9, "W": 12.9, "O": 13.2}}, "structure": {"cell": {"a": 5.61, "c": 13.734}, "sites": [["Ca", "3a", 0, 0, 0], ["Ca", "3a", 0, 0, 0.4978], ["Ta", "3a", 0, 0, 0.2313], ["W", "3a", 0, 0, 0.7311], ["O", "9b", 0.0062, 0.4143, 0.9744], ["O", "9b", 0.0861, 0.7305, 0.8102]], "relaxed_in": "r²SCAN+U (U = 3 eV on W)", "starting_structure": "a calculated one from the Alexandria database"}, "ground_state": {"method": "r²SCAN+U", "program": "our DFT code", "energy_above_hull_meV_per_atom": 92, "magnetic_order": "antiferromagnetic"}, "notes_on_the_results": {"notes": ["The remaining notes are on the crystal's structure and ground state.", "Another structure of this formula, one from the Materials Project in space group P2_1/c, lies 26 meV per atom below the crystal.", "The lowest calculated mixture of competing phases rests on the fitted energy of W, with which that metal's compounds are usually off by 0.1 eV for each of its atoms, and seldom by over 0.3. Alloys and other metal-rich compounds of W are left out in r²SCAN+U, and one of them might lower the mixture."]}, "run_times": {"this_property": ["Our DFT code, r²SCAN+U single point with Bader charges (20 atoms, 196 k-points, spin-polarised): 52 s on 16 vCPUs (AMD EPYC)."]}}